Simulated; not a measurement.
{"formula": "HgF", "space_group": "I4/mmm", "property": "a structure, formation energy and energy above competing phases from up to four learned potentials", "method": {"name": "a look by learned potentials, starting from the crystal as relaxed in r²SCAN+rVV10", "program": "UPET 0.3.1; MACE 0.3.16; ASE 3.30", "run_in": "the learned potential PET-MAD", "as_run": ["Learned potentials relaxed the crystal again, with its symmetry kept, so the structure and all values here come from their relaxations and not from DFT's. They give no moments and no gap. This is PET-MAD's structure."], "in_general": "Up to four learned potentials, and not DFT, relax the crystal, its elements and its likeliest competing phases: PET-MAD 1.6 and PET-OMATPES, which learned r²SCAN, and PET-OMat and MACE-MPA-0, which learned PBE. The first that suits it gives the values. None has dispersion or tells magnetic orders apart. For nine in ten dense, nonmagnetic crystals, volume was within 1% of r²SCAN's, and energy above competing phases within 25 meV per atom. ASE relaxes each structure, and our own scripts compare their energies. A gas is taken as a solid, with a fixed correction to r²SCAN's gas in the potentials that learned that functional.", "caveats": ["This crystal's bonds form no network in three dimensions. If its parts are held together only weakly, the volume can be far off, since the energy then changes little with the gaps between them and no potential has dispersion."]}, "notes": ["potential | learned from | space group | volume (Å³ per atom) | formation energy (eV per atom) | height above the lowest mixture (meV per atom)", "Fixed settings of the potentials' relaxations of a crystal and its competing phases, unless a run says otherwise: BFGS moves the atoms and the cell together, in steps of up to 0.15 Å, until the forces are under 0.003 eV/Å or ten energies in a row lie within 0.04 meV per atom. It stops after 300 steps, or fewer in a cell of over 20 atoms, and has then settled only if its energy moved by under 2 meV per atom in the last fifth of those steps."], "caution": "Some of these results are doubtful; see the notes after them.", "values": {"volume_in_a_learned_potential_at_its_own_relaxed_structure_in_Å³_per_atom": 18.7, "formation_energy_in_a_learned_potential_at_its_own_relaxed_structures_in_eV_per_atom": -1.366, "energy_above_competing_phases_in_a_learned_potential_at_its_own_relaxed_structures_in_meV_per_atom": -102}, "structure": {"cell": {"a": 3.592, "c": 11.017}, "sites": [["Hg", "4e", 0, 0, 0.1148], ["F", "4e", 0, 0, 0.3105]], "relaxed_in": "r²SCAN+rVV10", "starting_structure": "a measured one from the Crystallography Open Database"}, "notes_on_the_results": {"notes": ["Learned potentials relaxed the crystal again, with its symmetry kept, so the structure and all values here come from their relaxations and not from DFT's. They give no moments and no gap. This is PET-MAD's structure.", "Relaxed HgF: space group I4/mmm, 4 atoms in the primitive cell, 18.70 Å³ per atom, 9.75 g/cm³", "{\"group\": \"I4/mmm\", \"cell\": {\"a\": 3.696, \"c\": 10.953}, \"sites\": [[\"Hg\", \"4e\", 0, 0, 0.1161], [\"F\", \"4e\", 0, 0, 0.3116]]}", "Neighbours: Hg has 5 F (1 at 2.14 and 4 at 2.73 Å) and 1 Hg at 2.54 Å. F has 5 Hg (1 at 2.14 and 4 at 2.73 Å).", "The strongest bonds, judged by their lengths, form separate Hg₂F₂ groups, and the shortest contact between those is Hg–F at 2.73 Å.", "PET-MAD | r²SCAN | I4/mmm | 18.70 | −1.366 | −102", "PET-OMATPES | r²SCAN | I4/mmm | 18.37 | −1.339 | −93", "PET-OMat | PBE | I4/mmm | 20.31 | −1.180 | −87", "MACE-MPA-0 | PBE | I4/mmm | 21.31 | −1.192 | −88", "Each potential's energies are on its own scale. It relaxed the elements too, and the listed phases that were likeliest to compete: 7 compounds of other formulas. In PET-MAD the energy above these competing phases is −102 meV per atom, which is the height above the mixture.", "In each potential, the lowest mixture is 62% Hg₃F₂ (from Alexandria, space group Fdd2) and 38% HgF₂ (from the Materials Project, space group Fm-3m), by atoms.", "In PET-OMat and MACE-MPA-0, which learned PBE, the volume is at least 8% larger than in PET-MAD and PET-OMATPES, which learned r²SCAN, where about 2% is usual. This crystal's bonds form no network in three dimensions. If its parts are held together only weakly, the volume can be far off, since the energy then changes little with the gaps between them and no potential has dispersion.", "Relaxing the crystal took 11 steps in PET-MAD, 13 steps in PET-OMATPES (from PET-MAD's result), 13 steps in PET-OMat and 12 steps in MACE-MPA-0."]}, "run_times": {"this_calculation": ["The learned potentials MACE-MPA-0, PET-MAD, PET-OMat and PET-OMATPES, relaxation in each, 12 runs: from 16 s (4 atoms) to 57 s (6 atoms) on 4 vCPUs, summing to 6.4 min."]}}